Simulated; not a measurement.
{"formula": "KTaS5", "space_group": "P2_1/c", "property": "point defect", "of": {"defect": "Se on S's site", "site": ["S", "4e", 0.4453, 0.083, 0.0538]}, "method": {"name": "HSE06 supercell at one k-point, with the atoms held where r²SCAN left them after a search in PBEsol, and corrected for its size", "program": "VASP 6.6.1, with our DFT code for the band gap and the permittivities, and pydefect 0.10.1 for the correction", "known_error": "This sort of defect wasn't checked systematically, but donors' levels deeper than 0.1 eV were 0.3 eV from measured ones on average, and anion vacancies' 0.5 eV; it binds localised holes less deeply than our study in r²SCAN, by up to 2 eV in the widest gaps."}, "notes": ["VASP then ran HSE06 on four of the defect's structures and on the perfect cell, with the atoms held. Those are the states that were stable in r²SCAN or might become so, and the hybrid hasn't tested any other charge. The valence-band top is the perfect cell's highest level, moved by r²SCAN's step from its k-point to the true top, and the gap of 2.4 eV is HSE06's by our DFT code. These values leave out spin–orbit coupling, which hardly changes the ground state's gap.", "An electron that might trap itself beside it wasn't sought. Only the nearest neighbours are listed, so longer bonds may be left out.", "The remaining notes are on the crystal's structure and ground state.", "The gap in r²SCAN is typically 20 to 30% too narrow, by our tests."], "caution": "Some of these results are doubtful; see the notes after them.", "values": {"host_band_gap_eV": 2.42, "stable_charges": null, "transition_levels": [{"charges": "0/-2", "above_valence_band_eV": null, "below_conduction_band_eV": null}]}, "structure": {"cell": {"a": 15.388, "b": 6.466, "c": 15.615, "beta": 120.47}, "sites": [["K", "4e", 0.1493, 0.1392, 0.0852], ["K", "4e", 0.3496, 0.6371, 0.9323], ["Ta", "4e", 0.0362, 0.0659, 0.7444], ["Ta", "4e", 0.4649, 0.5815, 0.7084], ["S", "4e", 0.0402, 0.6508, 0.3775], ["S", "4e", 0.0572, 0.5966, 0.1094], ["S", "4e", 0.1112, 0.7308, 0.7378], ["S", "4e", 0.1237, 0.1622, 0.3751], ["S", "4e", 0.2046, 0.2167, 0.8128], ["S", "4e", 0.297, 0.7385, 0.6056], ["S", "4e", 0.3754, 0.6464, 0.2496], ["S", "4e", 0.3885, 0.2471, 0.6263], ["S", "4e", 0.4453, 0.083, 0.0538], ["S", "4e", 0.4594, 0.1342, 0.3372]], "relaxed_in": "r²SCAN", "starting_structure": "a measured one from the Crystallography Open Database"}, "ground_state": {"method": "r²SCAN", "program": "our DFT code", "energy_above_hull_meV_per_atom": 0, "magnetic_order": "none"}, "notes_on_the_results": {"notes": ["Charges from +2 to −2 were calculated, in a supercell of 112 atoms whose images lie 12.9 Å apart. There, at one mean-value k-point, away from Γ, VASP relaxed 18 defect structures with PBEsol, and then, with r²SCAN, the best at each charge that the defect held. A relaxation stops, often at its first step in the second functional, once it is predicted to gain under 4 meV more in the first or 8 meV in the second, and that gain is counted. One that runs out of steps may have up to 50 meV left. The size correction (after Kumagai and Oba) uses a static permittivity taken as 6.7 to 13.0 by axis. In our DFT code's perturbation theory with r²SCAN a polar vibration is too near zero in frequency to fix the permittivity, and that vibration is taken as real and very soft. Of three sites it is on the one that is lowest at a charge of 0, by 0.05 and 0.10 eV in PBEsol. Its other charges were started only there, and on another site its levels may differ. Of the ten sites that S has, only three were calculated.", "The study in r²SCAN has these doubts. At a charge of −2, but for the move of the conduction-band bottom to HSE06's, electrons are bound hardly more deeply than in the perfect crystal, if at all, and may lie on the host. So that charge isn't counted. Whether a charge more negative than 0 is stable isn't known, since that turns on an energy that this method can't give. The hybrid ran only on its structures, so a level beside a charge of −2 isn't settled here either.", "As the Fermi level rises through the gap, the defect's charge seems to go from 0 to −2. (0/−2) isn't settled, and came out 2.31 eV above the valence-band top and 0.11 eV below the conduction-band bottom. It takes more than one electron at once (negative U), and there the charge −1 lies 0.16 eV higher. No positive state was found to be stable in the gap (though the crossing (+1/0) lies only 0.15 eV inside the valence band).", "Counting from the valence-band top, the study from r²SCAN's energies, in the same gap, has (+1/0) at 0.12 eV; (0/−2) at 2.19 eV. That study's energy at a charge of +1 isn't plain r²SCAN's, whose self-interaction tends to spread a carrier. The trapped hole's energy is taken from its orbital, as calculated in the same structure without that carrier. Not all of that study's levels are settled.", "At a charge of 0, it has 1 S at 2.22 Å and 1 Ta at 2.66 Å, where S had 1 S at 2.06 Å and 1 Ta at 2.51 Å. At a charge of −2, it has 2 S at 2.37 to 2.69 Å and 1 Ta at 2.78 Å, where S had 1 S at 2.06 Å and 1 Ta at 2.51 Å, and lies 0.5 Å off the site.", "That near the conduction-band bottom, and at so high a charge, (0/−2) may not lie in the gap at all, given the error of the correction for the cell's size.", "HSE06 often makes so wide a gap too narrow, by a few tenths of an eV or, in the widest, by over 2 eV, so levels may lie further from one edge or both than is given, and one just inside the true gap may be missed."]}, "run_times": {"this_property": ["Our DFT code, r²SCAN single point (56 atoms, 12 k-points): 2.0 min on 16 vCPUs (Intel Xeon).", "Our DFT code, HSE06 single point with band energies (56 atoms, 9 k-points, bands at 3 k-points): 20 min on 32 vCPUs (Intel Xeon).", "Our DFT code, r²SCAN single point with band energies (56 atoms, 20 k-points, bands at 4 k-points): 38 s on 16 vCPUs (Intel Xeon).", "Our DFT code, r²SCAN DFPT Γ-point phonons, permittivity and Born charges with their ground state (56 atoms, 15 k-points, further k-points of its own for the field's response): 9.4 min on 16 vCPUs (Intel Xeon).", "pydefect, finite-size charge corrections, 33 runs: 2 to 7 s each on 4 vCPUs, summing to 2.1 min.", "Its runs, timed or not, include those on the perfect crystal, and the semilocal search for the defect's structures."]}}